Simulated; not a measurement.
{"formula": "Cr4Fe", "space_group": "C2/m", "property": "relaxed structure and formation energy", "method": {"name": "r²SCAN", "program": "dft", "known_error": "On magnetic metals in our tests, it missed measured formation enthalpies by 0.08 eV per atom and volumes by 2% on average. Its competing phases and elements may have used any of our builds. Put on one zero, their energies agreed within 0.13 meV per atom in nine of ten, but about one magnetic run in fifty ended in another state."}, "notes": ["A learned potential took the relaxation's first steps, and DFT finished it. No distortion of lower symmetry was looked for, except any that an order of spins or orbitals brings, so the crystal may be unstable against one.", "The hull is built from a list of measured and predicted phases of these elements, in the same method. Most of those were relaxed by a learned potential and then loosely by DFT, which in a few left the potential's cell as it was.", "In our tests the cohesive energies of 22 transition metals missed by 0.4 eV per atom on average, and a compound carries its elements' errors in proportion.", "A label such as Cr1 counts that element's sites, in the structure's order.", "The formation energy is relative to antiferromagnetic bcc Cr and ferromagnetic bcc Fe.", "Our list of phases has no other structure of this formula, so none was compared.", "r²SCAN puts the magnetic metals Cr, Fe and Co too low in energy beside many of their compounds, so one that has been made can seem unstable, most of all where that element is among its competing phases. In our tests, the formation energies of CoSb, Co₂P, Zr₂Co, HfCo₂, FeGe, FeSi and Cr₃Si lay about 0.1 to 0.2 eV per atom above measured ones, but those of Pt's alloys with Cr or Fe (CrPt₃, FePt, FePt₃ and Fe₃Pt) lay about as far below.", "r²SCAN can give a metal moments that are too large, or that the real one lacks, and can choose the wrong order."], "caution": "Some of these results are doubtful; see the notes after them.", "structure": {"cell": {"a": 12.041, "b": 4.139, "c": 2.52, "beta": 98}, "sites": [["Cr", "4i", 0.1982, 0, 0.7962], ["Cr", "4i", 0.4016, 0, 0.5877], ["Fe", "2a", 0, 0, 0]], "relaxed_in": "r²SCAN", "before_relaxation": {"source": "a calculated one from the Alexandria database", "space_group": "C2/m", "cell": {"a": 11.773, "b": 4.038, "c": 2.431, "beta": 97.78}, "sites": [["Cr", "4i", 0.1996, 0, 0.7933], ["Cr", "4i", 0.3985, 0, 0.5862], ["Fe", "2a", 0, 0, 0]]}}, "values": {"formation_energy_eV_per_atom": 0.157, "energy_above_hull_meV_per_atom": 157, "cohesive_energy_eV_per_atom": 3.57, "band_gap_eV": 0.0, "states_at_fermi_level_per_eV_per_atom": 0.07, "unenhanced_sommerfeld_coefficient_mJ_per_K2_per_mol_of_atoms": 0.16, "density_g_per_cm3": 7.04, "volume_Å3_per_atom": 12.44, "magnetic_order": "antiferromagnetic", "kind_of_order_is_decided_in_this_method": true, "net_moment_μB_per_formula_unit": 0.0, "dimensions_of_bonding": 3, "is_polar": false, "nearest_neighbours_Å": {"Cr–Cr": 2.47, "Cr–Fe": 2.51}, "neighbours": {"Cr1": "2 Fe at 2.51 and 2.90 Å and 12 Cr (7 at 2.52 to 2.57 and 5 at 2.93 to 2.94 Å)", "Cr2": "10 Cr (6 at 2.47 to 2.57 and 4 at 2.93 to 2.94 Å) and 4 Fe (2 at 2.53 and 2 at 2.89 Å)", "Fe": "12 Cr (6 at 2.51 to 2.53 and 6 at 2.89 to 2.90 Å) and 2 Fe at 2.52 Å"}, "lowest_mixture_of_other_formulas": [{"formula": "Cr", "share_of_atoms": 0.8}, {"formula": "Fe", "share_of_atoms": 0.2}], "energy_above_that_mixture_meV_per_atom": 157}, "notes_on_the_results": {"notes": ["The states at the Fermi level are averaged over about 0.1 eV. Its bands overlap so little that this average may be what gives it most of them, so they and the Sommerfeld coefficient are only rough.", "It has no gap, as the valence and conduction bands overlap, by at least 0.11 eV."]}, "run_times": {"relaxation_and_ground_state": ["The learned potential PET-OMat, first guess at the structure, which DFT may not use (5 atoms): 14 s on 4 vCPUs (AMD EPYC).", "r²SCAN single point, 27 runs (5 atoms): from 6 s (160 k-points, spin-polarised) to 24 s (528 k-points, spin-polarised, light settings) on 4 vCPUs (AMD EPYC), summing to 6.7 min.", "r²SCAN single point, 28 runs (spin-polarised): from 6 s (10 atoms, 270 k-points, light settings) to 21 s (10 atoms, 384 k-points, light settings) on 16 vCPUs, summing to 5.0 min.", "r²SCAN relaxation, 7 runs (spin-polarised): from 9 s (10 atoms, 315 k-points, 4 steps) to 36 s (10 atoms, 360 k-points, 8 steps) on 16 vCPUs, summing to 2.5 min.", "r²SCAN single point, 2 runs (5 atoms, spin-polarised, light settings): 48 s (528 k-points) and 52 s (540 k-points) on 4 vCPUs (AMD EPYC).", "r²SCAN single point with band energies, 2 runs (10 atoms, 324 k-points, spin-polarised): 11 s (bands at 19 k-points) and 17 s (bands at 284 k-points) on 16 vCPUs (AMD EPYC).", "Together these used 2.7 vCPU-hours."]}}